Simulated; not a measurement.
{"formula": "Zr2Se3S", "space_group": "Pmn2_1", "property": "infrared spectrum", "method": {"name": "r²SCAN+rVV10, from the harmonic vibrations at Γ and the Born charges, with the response to a field in r²SCAN", "program": "dft", "known_error": "In our tests of r²SCAN on 200 measured infrared and Raman lines of 41 crystals, half of the frequencies were within 1.6% and nine in ten within 7%, soft ones worst, but no intensity was compared with a measurement."}, "notes": ["By symmetry, the optical modes are 6A2, seen in Raman spectra alone; and 11A1 + 5B1 + 11B2, seen in both Raman and infrared spectra.", "Only a few kinds of bond are examined in naming a mode's motion, so it may also stretch others.", "The lines are at their harmonic, transverse frequencies. Stability away from Γ wasn't calculated. Intensities are areas, averaged over directions and for a mole of the formula as it's written. A relative one has the largest as 100, and is null where symmetry forbids the line. Brackets give the direction of the field that is absorbed. Only the main shares of the kinetic energy are given."], "caution": "Some of these results are doubtful; see the notes after them.", "structure": {"cell": {"a": 3.762, "b": 6.513, "c": 12.418}, "sites": [["Zr", "2a", 0, 0.0804, 0], ["Zr", "2a", 0, 0.4146, 0.4987], ["Se", "2a", 0, 0.4163, 0.1253], ["Se", "2a", 0, 0.7491, 0.8703], ["Se", "2a", 0, 0.75, 0.3713], ["S", "2a", 0, 0.0837, 0.6108]], "relaxed_in": "r²SCAN+rVV10", "starting_structure": "a calculated one from the Open Quantum Materials Database"}, "values": {"infrared_active_lines": 27, "strongest_line_cm-1": 121, "its_intensity_km_per_mol": 1515, "total_intensity_km_per_mol": 3956, "highest_polar_longitudinal_frequency_cm-1": 311, "lines": [{"frequency_cm-1": 20, "symmetry": "A1 (∥ c)", "relative_intensity": 0, "raman_active": true, "kinetic_energy": "Se 51%, Zr 42%"}, {"frequency_cm-1": 20, "symmetry": "A2", "relative_intensity": null, "raman_active": true, "kinetic_energy": "Se 51%, Zr 42%"}, {"frequency_cm-1": 47, "symmetry": "B2 (∥ b)", "relative_intensity": 0, "raman_active": true, "kinetic_energy": "Se 51%, Zr 42%"}, {"frequency_cm-1": 63, "symmetry": "A1 (∥ c)", "relative_intensity": 0, "raman_active": true, "kinetic_energy": "Zr 68%, Se 29%"}, {"frequency_cm-1": 63, "symmetry": "B2 (∥ b)", "relative_intensity": 0, "raman_active": true, "kinetic_energy": "Zr 68%, Se 29%"}, {"frequency_cm-1": 96, "symmetry": "B1 (∥ a)", "relative_intensity": 0, "raman_active": true, "kinetic_energy": "Zr 88%"}, {"frequency_cm-1": 97, "symmetry": "A2", "relative_intensity": null, "raman_active": true, "kinetic_energy": "Zr 90%"}, {"frequency_cm-1": 117, "symmetry": "B1 (∥ a)", "relative_intensity": 73, "raman_active": true, "kinetic_energy": "Se 52%, Zr 47%", "motion": "stretches Zr–Se"}, {"frequency_cm-1": 117, "symmetry": "A2", "relative_intensity": null, "raman_active": true, "kinetic_energy": "Se 51%, Zr 49%", "motion": "stretches Zr–Se"}, {"frequency_cm-1": 121, "symmetry": "A1 (∥ c)", "relative_intensity": 0, "raman_active": true, "kinetic_energy": "Zr 53%, Se 46%", "motion": "stretches Zr–Se"}, {"frequency_cm-1": 121, "symmetry": "B2 (∥ b)", "relative_intensity": 100, "raman_active": true, "kinetic_energy": "Zr 56%, Se 43%", "motion": "stretches Zr–Se"}, {"frequency_cm-1": 122, "symmetry": "B1 (∥ a)", "relative_intensity": 26, "raman_active": true, "kinetic_energy": "Se 78%, Zr 21%", "motion": "stretches Zr–Se"}, {"frequency_cm-1": 122, "symmetry": "A2", "relative_intensity": null, "raman_active": true, "kinetic_energy": "Se 84%", "motion": "stretches Zr–Se"}, {"frequency_cm-1": 141, "symmetry": "A1 (∥ c)", "relative_intensity": 0, "raman_active": true, "kinetic_energy": "Se 63%, Zr 33%"}, {"frequency_cm-1": 143, "symmetry": "B2 (∥ b)", "relative_intensity": 0, "raman_active": true, "kinetic_energy": "Se 63%, Zr 32%"}, {"frequency_cm-1": 146, "symmetry": "A2", "relative_intensity": null, "raman_active": true, "kinetic_energy": "Se 100%"}, {"frequency_cm-1": 148, "symmetry": "B1 (∥ a)", "relative_intensity": 0, "raman_active": true, "kinetic_energy": "Se 100%"}, {"frequency_cm-1": 159, "symmetry": "A1 (∥ c)", "relative_intensity": 0, "raman_active": true, "kinetic_energy": "Se 89%"}, {"frequency_cm-1": 159, "symmetry": "B2 (∥ b)", "relative_intensity": 7, "raman_active": true, "kinetic_energy": "Se 89%", "motion": "stretches Zr–Se"}, {"frequency_cm-1": 173, "symmetry": "B2 (∥ b)", "relative_intensity": 0, "raman_active": true, "kinetic_energy": "Se 90%", "motion": "stretches Zr–Se"}, {"frequency_cm-1": 177, "symmetry": "A1 (∥ c)", "relative_intensity": 0, "raman_active": true, "kinetic_energy": "Se 86%", "motion": "stretches Zr–Se"}, {"frequency_cm-1": 186, "symmetry": "B2 (∥ b)", "relative_intensity": 0, "raman_active": true, "kinetic_energy": "Se 90%", "motion": "stretches Zr–Se"}, {"frequency_cm-1": 186, "symmetry": "A1 (∥ c)", "relative_intensity": 0, "raman_active": true, "kinetic_energy": "Se 91%"}, {"frequency_cm-1": 225, "symmetry": "B2 (∥ b)", "relative_intensity": 0, "raman_active": true, "kinetic_energy": "Se 48%, Zr 27%, S 24%", "motion": "stretches Zr–Se"}, {"frequency_cm-1": 225, "symmetry": "A1 (∥ c)", "relative_intensity": 0, "raman_active": true, "kinetic_energy": "Se 52%, Zr 30%, S 19%", "motion": "stretches Zr–Se"}, {"frequency_cm-1": 225, "symmetry": "A2", "relative_intensity": null, "raman_active": true, "kinetic_energy": "S 90%", "motion": "stretches Zr–S"}, {"frequency_cm-1": 226, "symmetry": "B1 (∥ a)", "relative_intensity": 27, "raman_active": true, "kinetic_energy": "S 90%", "motion": "stretches Zr–S"}, {"frequency_cm-1": 258, "symmetry": "A1 (∥ c)", "relative_intensity": 3, "raman_active": true, "kinetic_energy": "Zr 65%, Se 26%", "motion": "stretches Zr–Se"}, {"frequency_cm-1": 261, "symmetry": "B2 (∥ b)", "relative_intensity": 17, "raman_active": true, "kinetic_energy": "S 80%, Se 15%", "motion": "stretches Zr–S"}, {"frequency_cm-1": 262, "symmetry": "A1 (∥ c)", "relative_intensity": 0, "raman_active": true, "kinetic_energy": "S 75%", "motion": "stretches Zr–S"}, {"frequency_cm-1": 267, "symmetry": "B2 (∥ b)", "relative_intensity": 0, "raman_active": true, "kinetic_energy": "Zr 71%, Se 25%", "motion": "stretches Zr–Se"}, {"frequency_cm-1": 304, "symmetry": "A1 (∥ c)", "relative_intensity": 4, "raman_active": true, "kinetic_energy": "S 66%, Zr 33%", "motion": "stretches Zr–S"}, {"frequency_cm-1": 311, "symmetry": "B2 (∥ b)", "relative_intensity": 0, "raman_active": true, "kinetic_energy": "S 61%, Zr 36%", "motion": "stretches Zr–S"}]}, "ground_state": {"method": "r²SCAN+rVV10", "program": "dft", "energy_above_hull_meV_per_atom": 7, "magnetic_order": "none"}, "notes_on_the_results": {"notes": ["The Born charges, as means over directions and each element's atoms, are 5.27 for Zr, −2.58 for Se and −2.80 for S. A line's dipole needn't follow from the mean Born charges, since their principal values run from 1.72 to 7.23 for Zr, from −3.57 to −0.83 for Se and from −3.80 to −0.92 for S.", "The lowest vibration at Γ, at 20 cm⁻¹, is too near zero to tell whether the crystal would distort.", "The remaining notes are on the crystal's structure and ground state.", "At its size, the gap in r²SCAN+rVV10 is typically 20 to 40% too narrow, by our tests, and can be under half the real one."]}, "run_times": {"this_property": ["r²SCAN+rVV10 finite-difference Γ-point phonons with their ground state (12 atoms, 80 k-points): 2.1 min on 16 vCPUs (AMD EPYC).", "r²SCAN DFPT permittivity and Born charges with their ground state (12 atoms, 80 k-points, 336-point k-mesh for the density and further k-points of its own for the field's response): 3.0 min on 16 vCPUs (AMD EPYC).", "Together these used 82 vCPU-minutes."]}}